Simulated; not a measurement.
{"subject": "a clean grain boundary", "material": "Al (fcc)", "boundary": "Σ3 (771)/(113)[1-10] asymmetric tilt boundary", "method": "Plane-wave PAW DFT in our DFT code, at 0 K, without vibrations or spin–orbit coupling. The cell is a periodic bicrystal of 70 atoms, with two equivalent boundaries about 14 Å apart. r²SCAN relaxed its atoms (to 0.01 eV/Å, from a shaken start in place of the program's test for saddles) and its third vector, with the other two held at r²SCAN's bulk lattice. The boundary's energy is the bicrystal's excess over the perfect crystal, on the same k-points in the plane. The work of separation is the energy to part one boundary into two faces in the same repeat, so it has no plastic work and no larger reconstruction. The faces are as the cut leaves them, and may keep part of the boundary. r²SCAN relaxed the faces on a coarser mesh, and their energy is on the bicrystal's. The values in PBEsol and RPBE are single points on r²SCAN's structures, scaled evenly to each method's own bulk volume. The bicrystal's mesh has 136 k-points, a Gaussian smearing of 0.15 eV is extrapolated to none, and the smooth cutoff's middle is 450 eV in r²SCAN, 450 eV in PBEsol and 450 eV in RPBE. The search for lower electronic states was on for these energies.", "search": "Potentials only proposed the structures. 841 trials, many with annealing, varied the grains' slide and the boundary's number of atoms, in repeats of up to 2 coincidence cells. Most ran on the learned potential NEP89, and the learned potential PET-MAD ranked the best. The first two searches, which were independent, ended on the same energy. r²SCAN relaxed 3 candidates, and this is the lowest that ended soundly, or the simplest within 0.003 J/m² plus 0.7% of it. The cut is the weakest that the potential found among 45 flat and wavy ones, with the two weakest compared in r²SCAN.", "lab_check": "This sort missed its lab check, of clean boundaries in metals. The median of three of our higher-energy boundaries stood for a polycrystal. The energies were measured hot, and ours are at 0 K. Works of separation are unchecked.", "our_tests": "These are of samples from all our crystals. Of 62 boundaries searched again, about three times as long and from other seeds, 4 fell by 3 to 5% in energy and no other by over 1%. In 30, grains 1.7 times as thick changed the energy by 1.3% on average (at most 6.5%), and the excess volume by 0.03 Å (10% of its mean). Relaxing 13 again, with no symmetry and the program's own tolerances and test for saddles, left 12 within 0.5%, while one grain of the other transformed. On six, VASP's r²SCAN was within 3% of our DFT code's in the work of separation, and in the energy within 4%, or 0.003 J/m² for a twin of 0.02.", "geometry": {"disorientation_deg": 60.0, "lower_grain's_directions": {"x": "[1-10]", "y": "[1 1 -14]"}, "r²SCAN_lattice_constants_A": [3.995, 3.995, 3.995], "in_series": ["the misorientation of the (111) twin, on other planes through [1-10], at 29.5° (the plane's inclination to (111))"]}, "boundary_energy_J_m2": {"r²SCAN": 0.326, "PBEsol": 0.265, "RPBE": 0.238}, "work_of_separation_J_m2": {"r²SCAN": 1.88, "PBEsol": 2.01, "RPBE": 1.54}, "agreement": "The methods agree on the sign of the boundary's energy, and span 27% of r²SCAN's value. The methods agree on the sign of the work of separation, and span 25% of r²SCAN's value.", "r²SCAN_plain_faces": {"about": "r²SCAN relaxed the perfect crystal's slab, 14 Å thick or more and in its smallest repeat, at the flat cut on this plane that the potential found weakest. Where the grains' planes differ, it's the mean of their two slabs. The work to those faces is the work of that cleaving less the boundary's energy.", "work_of_cleaving_the_perfect_crystal_J_m2": 2.2, "work_of_separation_to_those_faces_J_m2": 1.88}, "r²SCAN_form": {"about": "A bond joins atoms within 3.41 Å. An atom is disturbed if its nearest shells, of twelve or more atoms, lie, as a root mean square, over a tenth of the shortest bond from their places in either grain. A hole's radius is the distance from its middle to the nearest nucleus. Counts are for one boundary.", "excess_volume_A3_per_A2": 0.18, "repeat_in_coincidence_cells": 1, "repeat's_area_A2": 39.7, "the_boundary's_plane_is": "no mirror or glide plane", "disturbed_atoms_per_nm2": 25.2, "net_bonds_missing_per_nm2": 2.5, "bonds_cut_in_separation_per_nm2": 47.9, "shortest_distances_A": {"bicrystal": {"Al–Al": 2.73}, "bulk": {"Al–Al": 2.82}}, "roomiest_hole's_radius_A": {"bicrystal": 2.12, "bulk": 2.0}}, "r²SCAN_sites": {"about": "The 12 most disturbed of the boundary's unlike sites, and then the bulk's.", "columns": ["element", "height_over_the_boundary_A", "in_each_repeat", "bonds", "shortest_bond_A", "mean_bond_A", "voronoi_volume_A3"], "rows": [["Al", 1.2, 1, 12, 2.75, 2.82, 15.7], ["Al", -0.02, 1, 12, 2.76, 2.82, 15.8], ["Al", 1.03, 1, 11, 2.74, 2.83, 16.8], ["Al", -0.3, 1, 11, 2.73, 2.82, 16.5], ["Al", 2.43, 1, 11, 2.73, 2.78, 16.0], ["Al", -1.22, 1, 12, 2.74, 2.83, 15.8], ["Al", -1.52, 1, 13, 2.82, 2.97, 17.8], ["Al", -2.39, 1, 11, 2.74, 2.78, 15.8], ["Al", -0.31, 1, 13, 2.74, 2.97, 17.6], ["Al", -3.4, 1, 12, 2.76, 2.87, 16.5], ["Al", 1.0, 1, 12, 2.77, 2.88, 16.7], ["Al", -3.04, 1, 12, 2.74, 2.87, 16.6], ["Al", "bulk", null, 12, 2.82, 2.82, 15.9]]}, "r²SCAN_other_forms": [{"repeat_in_coincidence_cells": 1, "boundary_energy_J_m2": 0.329, "excess_volume_A3_per_A2": 0.23}], "r²SCAN_structure": {"about": "The relaxed bicrystal, in Cartesian Å. One boundary lies at z = 14.23, and the other at about -1.", "cell": [[2.825, 0.0, 0.0], [1.412, 14.052, 0.0], [-1.412, -1.377, 28.465]], "atoms": ["Al 2.82 9.50 0.02", "Al 2.82 1.22 0.32", "Al 2.82 5.46 0.36", "Al 1.41 11.54 1.19", "Al 1.41 7.56 1.59", "Al 1.41 3.48 1.84", "Al 2.82 13.69 2.20", "Al 2.82 9.68 2.79", "Al 2.82 5.66 3.11", "Al 2.82 1.70 3.43", "Al 1.41 11.82 3.93", "Al 1.41 7.81 4.35", "Al 1.41 3.81 4.68", "Al 1.41 -0.13 5.08", "Al 2.82 9.97 5.56", "Al 2.82 5.95 5.90", "Al 0.00 1.96 6.28", "Al 1.41 12.09 6.76", "Al 1.41 8.10 7.13", "Al 1.41 4.08 7.47", "Al 1.41 0.13 7.95", "Al 2.82 10.24 8.36", "Al 2.82 6.24 8.68", "Al 0.00 2.23 9.10", "Al 1.41 12.36 9.60", "Al 1.41 8.40 9.92", "Al 1.41 4.38 10.24", "Al 1.41 0.36 10.83", "Al 2.82 10.58 11.20", "Al 2.82 6.49 11.44", "Al 0.00 2.51 11.84", "Al 1.41 8.59 12.67", "Al 1.41 12.83 12.71", "Al 1.41 4.55 13.01", "Al 1.41 1.40 13.93", "Al 2.82 10.67 13.93", "Al 2.82 6.59 14.21", "Al 0.00 3.70 15.23", "Al 2.82 13.06 15.27", "Al 1.41 8.63 15.43", "Al 0.00 1.18 16.42", "Al 1.41 5.90 16.52", "Al 2.82 10.65 16.66", "Al 1.41 3.33 17.65", "Al 1.41 12.76 17.74", "Al 2.82 8.03 17.78", "Al 1.41 0.81 18.89", "Al 0.00 5.48 18.91", "Al 1.41 10.17 19.01", "Al 0.00 2.93 20.08", "Al 2.82 12.30 20.17", "Al 1.41 7.61 20.17", "Al 1.41 5.06 21.32", "Al 0.00 0.37 21.33", "Al 2.82 9.74 21.41", "Al 1.41 2.51 22.48", "Al 0.00 7.20 22.58", "Al 1.41 11.86 22.60", "Al 0.00 4.64 23.72", "Al 1.41 -0.08 23.75", "Al 1.41 9.34 23.84", "Al 0.00 2.02 24.84", "Al 1.41 6.78 24.98", "Al 2.82 11.49 25.08", "Al 1.41 4.04 26.07", "Al 0.00 -0.38 26.23", "Al 0.00 8.97 26.26", "Al 0.00 6.08 27.29", "Al 0.00 2.01 27.56", "Al 1.41 11.27 27.57"]}, "run_times": ["search for the boundary's low forms, on the learned potential NEP89 (in LAMMPS) and the learned potential PET-MAD, 2 runs: 331 to 336 s each on 16 vCPUs (AMD EPYC).", "r²SCAN relaxation of the bulk, in our DFT code (1 atoms): 8 s on 16 vCPUs (AMD EPYC).", "r²SCAN relaxation of one form of the boundary, with single points of it and of the perfect crystal, in our DFT code, 3 runs (70 to 73 atoms): 201 to 425 s each on 16 vCPUs (AMD EPYC 9755, Intel Xeon 6975P-C).", "r²SCAN single points of the bicrystal and the perfect crystal, in our DFT code, 2 runs (70 to 73 atoms): 1,074 to 3,481 s each on 16 vCPUs (Intel Xeon).", "search for the weakest cut, on the learned potential PET-MAD (70 atoms): 74 s on 16 vCPUs (AMD EPYC).", "r²SCAN relaxation and single point of the cleaved cell, in our DFT code, 3 runs (35 to 70 atoms): 94 to 569 s each on 16 vCPUs (Intel Xeon, Intel Xeon 6975P-C).", "PBEsol relaxation of the bulk, in our DFT code (1 atoms): 8 s on 16 vCPUs (AMD EPYC).", "PBEsol single points of the bicrystal and the perfect crystal, in our DFT code (70 atoms): 363 s on 16 vCPUs (Intel Xeon).", "PBEsol single point of the cleaved cell, in our DFT code (70 atoms): 181 s on 16 vCPUs (Intel Xeon 6975P-C).", "RPBE relaxation of the bulk, in our DFT code (1 atoms): 9 s on 16 vCPUs (AMD EPYC).", "RPBE single points of the bicrystal and the perfect crystal, in our DFT code (70 atoms): 413 s on 16 vCPUs (Intel Xeon 6975P-C).", "RPBE single point of the cleaved cell, in our DFT code (70 atoms): 207 s on 16 vCPUs (Intel Xeon 6975P-C).", "search for the perfect crystal's weakest flat cut, on the learned potential PET-MAD (35 atoms): 30 s on 8 vCPUs (AMD EPYC).", "r²SCAN relaxation and single point of the cleaved cell, in our DFT code (12 atoms): 50 s on 8 vCPUs (AMD EPYC)."]}